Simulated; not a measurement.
{"formula": "NiSiTe", "space_group": "Pca2_1", "property": "lattice thermal conductivity", "of": {"temperature_K": 600}, "method": {"name": "the phonons' Boltzmann equation with three-phonon, four-phonon and isotope scattering but none by electrons, and wave-like tunnelling between branches, on forces from r²SCAN", "program": "The DFT code, phono3py 4.13 and FourPhonon 1.3, with our own scripts for the force constants", "known_error": "In our test on six metals, against the lattice's part in published calculations that have the electrons' scattering, three came within 15% and three were about 2 to 4 times too high, and four carbides and nitrides that we checked for their high values were 4 to 9 times too high."}, "notes": ["The crystal is taken as perfectly ordered, and any mixing of its elements on one kind of site, as in a solid solution, would usually lower the conductivity, and greatly if their masses differ widely.", "The conductivity is a mean over directions, for the perfect lattice as it is at 0 K, whether or not that survives to this temperature.", "The force constants were fitted to the forces in 118 randomly displaced supercells, without the long-range forces of Born charges, which need a gap.", "In r²SCAN the crystal has no gap, or one of under 0.1 eV. Heat that electrons carry, which is most of a good metal's, is left out, and so is their scattering of phonons. In our test, InAs, InSb and black phosphorus, whose calculated gaps are under 0.1 eV, came within 13% of their measured conductivities. Cu, TiC and θ-TaN came within 15% of the lattice's part in published calculations that have that scattering, but W was 4 times as high. Al was about 2 to 3.5 times as high as published even without it. TiN, HfN, TaC and NbC, which were checked for their high values, were 4 to 9 times as high as published lattice parts.", "The strongest bonds set the cubic forces' share, which says little of a loosely held atom.", "The carriers' medians are weighted by the heat that each mode carries, and that of the free path needn't be the product of the other two. These medians follow whichever modes still carry the heat, so more scattering can raise them.", "Branches are counted from the lowest at each wavevector.", "The phonons' mesh has 729 wavevectors, and a listed mode's share of the heat is that of all its equivalent wavevectors together. The modes nearest Γ also stand for the longer waves that the mesh misses, so their shares, and those of the lowest frequencies, depend on the mesh.", "Tunnelling between branches is in the conductivity, and is left out of the shares of the heat and of the medians.", "The heat capacity and the diffusivity too are the vibrations' alone.", "The supercells' electrons are smeared by 0.2 eV, which weakens any anomaly that comes from the Fermi surface.", "Wavevectors q are in the reciprocal axes of the conventional cell.", "The values leave out spin–orbit coupling."], "caution": "The crystal's structure or ground state is in some doubt; see the notes after the results.", "values": {"conductivity_W_per_m_K": 4.2, "conductivity_by_axis_W_per_m_K": {"a": 4.4, "b": 3.2, "c": 5.2}, "isotopically_pure_conductivity_W_per_m_K": 4.3, "conductivity_in_100_nm_grains_W_per_m_K": 3.0, "conductivity_by_axis_within_one_100_nm_grain_W_per_m_K": {"a": 3.1, "b": 2.2, "c": 3.7}, "frequency_below_which_heat_is_carried_in_100_nm_grains_cm-1": {"50%": 73, "90%": 145}, "percent_of_heat_by_the_lowest_three_branches_in_100_nm_grains": 74, "lattice_thermal_diffusivity_mm2_per_s": 1.9, "isochoric_heat_capacity_MJ_per_m3_K": 2.29, "heat_carriers": {"median_free_path_nm": 30, "median_speed_km_per_s": 2.8, "median_lifetime_ps": 9.3, "percent_of_heat_capacity_that_carries_half_the_heat": 0.97}, "frequency_below_which_heat_is_carried_cm-1": {"50%": 61, "90%": 132}, "percent_of_heat_by_frequency_cm-1": {"0 to 40": 27, "40 to 60": 22, "60 to 80": 22, "80 to 100": 12, "100 to 120": 5, "120 to 140": 4, "140 to 160": 3, "160 to 180": 2, "over 180": 3}, "percent_of_heat_by_branch": {"1": 25, "2": 29, "3": 26, "4": 2, "5": 3, "6": 1, "7 to 36": 14}, "modes_that_carry_the_most_heat": [{"branch": 3, "at": "q = (0, 0, 1/9)", "equivalent_wavevectors": 2, "frequency_cm-1": 37, "speed_km_per_s": 5.8, "lifetime_ps": 33, "percent_of_heat": 2.7}, {"branch": 3, "at": "q = (1/9, 0, 0)", "equivalent_wavevectors": 2, "frequency_cm-1": 36, "speed_km_per_s": 5.6, "lifetime_ps": 32, "percent_of_heat": 2.4}, {"branch": 3, "at": "q = (1/9, 0, 1/9)", "equivalent_wavevectors": 4, "frequency_cm-1": 48, "speed_km_per_s": 5.2, "lifetime_ps": 20, "percent_of_heat": 2.3}, {"branch": 3, "at": "q = (1/9, 1/9, 1/9)", "equivalent_wavevectors": 8, "frequency_cm-1": 54, "speed_km_per_s": 4.8, "lifetime_ps": 11, "percent_of_heat": 1.9}, {"branch": 2, "at": "q = (1/9, 1/9, 1/9)", "equivalent_wavevectors": 8, "frequency_cm-1": 36, "speed_km_per_s": 3.2, "lifetime_ps": 24, "percent_of_heat": 1.9}, {"branch": 3, "at": "q = (0, 1/9, 0)", "equivalent_wavevectors": 2, "frequency_cm-1": 34, "speed_km_per_s": 5.3, "lifetime_ps": 27, "percent_of_heat": 1.9}, {"branch": 2, "at": "q = (1/9, 0, 1/9)", "equivalent_wavevectors": 4, "frequency_cm-1": 32, "speed_km_per_s": 3.5, "lifetime_ps": 34, "percent_of_heat": 1.8}, {"branch": 3, "at": "q = (0, 1/9, 1/9)", "equivalent_wavevectors": 4, "frequency_cm-1": 45, "speed_km_per_s": 5.0, "lifetime_ps": 16, "percent_of_heat": 1.7}], "heat_capacity_weighted_anharmonic_linewidth_percent_of_frequency": 1.4, "cubic_forces_at_classical_thermal_displacements_percent_of_harmonic": 23, "four_phonon_percent_of_heat_carrying_phonons_scattering": 6, "tunnelling_percent_of_conductivity": 3}, "structure": {"cell": {"a": 5.945, "b": 6, "c": 5.943}, "sites": [["Ni", "4a", 0.018, 0.2263, 0], ["Si", "4a", 0.1302, 0.1108, 0.364], ["Te", "4a", 0.1222, 0.6376, 0.1175]], "relaxed_in": "r²SCAN", "starting_structure": "a guess, made by putting other elements into a known structure and scaling its cell"}, "ground_state": {"method": "r²SCAN", "program": "dft", "energy_above_hull_meV_per_atom": 220, "magnetic_order": "none"}, "notes_on_the_results": {"notes": ["The conductivity would be 7% higher without four-phonon scattering, and 1% lower in the relaxation-time approximation.", "Our own correction for the longest sound waves, which phono3py's mesh samples poorly, gives 12% of the conductivity.", "The grains' walls are taken to scatter every phonon. The conductivity in grains includes 0.13 W/(m K) of tunnelling, which was calculated again with the walls' scattering added to the modes' widths. The values by axis within one grain include tunnelling.", "By the fitted force constants, the lowest optical mode at Γ is 99 cm⁻¹, moving the atoms mostly along b, with 83% of its kinetic energy on Te and 10% on Ni; and the lowest mode of the waves that double the cell, at q = (0, 1/2, 0), is 60 cm⁻¹, moving the atoms mostly along a, with 76% of its kinetic energy on Te and 15% on Ni. A mode can be low because its atoms are heavy, so these shares needn't show which atom is held most loosely.", "A separate calculation of its harmonic spectrum, by frozen waves, found no imaginary mode at its own wavevectors.", "The remaining notes are on the crystal's structure and ground state.", "Another structure of this formula, one built by analogy with a form of PtSiTe, in space group Pbca, lies 84 meV per atom below the crystal."]}, "run_times": {"this_property": ["Drawing of randomly displaced supercells: 3 s on 4 vCPUs (AMD EPYC).", "r²SCAN single point, 122 runs: from 9 s (36 atoms, 3×3×3 k-mesh) to 2.0 min (60 atoms, 20 k-points) on 16 vCPUs, summing to 56 min.", "phono3py and FourPhonon, phonon Boltzmann transport with three-phonon scattering and randomly sampled four-phonon processes, after a fit of force constants to given forces (12 atoms, 729 three-phonon q-points): 4.4 min on 16 vCPUs (AMD EPYC).", "Together these used 16 vCPU-hours."]}}